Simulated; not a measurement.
{"formula": "Ca3Mn2Ge3O12", "space_group": "I4_1/a", "property": "electric field gradients and quadrupole couplings", "method": {"name": "r²SCAN+U (U = 1.7 eV on Mn)", "program": "dft", "known_error": "In our tests on 74 crystals, none a known magnet or with a U, 83 quadrupole couplings lay typically 10% from the measured ones, but small ones can be far off, and in four salts with nearly degenerate d orbitals Fe's Mössbauer splittings were mostly 1.6 to 3 times too large."}, "notes": ["The gradients are for atoms at rest. Vzz is the tensor's principal value of largest size. A coupling is the size of eQVzz/h, for the isotope's tabulated quadrupole moment Q (Stone, IAEA, INDC(NDS)-0833, 2021). A site's number counts its element's sites in the structure's order.", "The gradients are those of the magnetic state, whose order, uneven filling of the orbitals or slight distortion can give a site a gradient or an asymmetry that the structure's symmetry forbids. Where it makes a site's atoms differ, the largest is given. An NQR line leaves out the hyperfine field of that order, which would split it.", "The remaining notes are on the crystal's structure and ground state.", "In our tests on oxides, the gap in r²SCAN with a U missed measured ones by 0.5 eV on average, and was about as often too wide as too narrow.", "r²SCAN+U can choose the wrong magnetic order, or give one to a crystal that really has none."], "caution": "Some of these results are doubtful; see the notes after them.", "values": {"sites": {"Ca1": {"Vzz_1e21_V_per_m2": -2.0, "asymmetry": 0.88, "isotope": "43Ca", "quadrupole_coupling_size_MHz": 1.97, "highest_NQR_line_MHz": 0.387}, "Ca2": {"Vzz_1e21_V_per_m2": -2.55, "asymmetry": 0.23, "isotope": "43Ca", "quadrupole_coupling_size_MHz": 2.52, "highest_NQR_line_MHz": 0.537}, "Mn1": {"Vzz_1e21_V_per_m2": -6.7, "asymmetry": 0.4, "Vzz_axis": "towards a neighbouring O", "isotope": "55Mn", "quadrupole_coupling_size_MHz": 53.5, "highest_NQR_line_MHz": 15.6}, "Mn2": {"Vzz_1e21_V_per_m2": 5.98, "asymmetry": 0.75, "Vzz_axis": "towards a neighbouring O", "isotope": "55Mn", "quadrupole_coupling_size_MHz": 47.8, "highest_NQR_line_MHz": 13.2}, "Ge1": {"Vzz_1e21_V_per_m2": -2.96, "asymmetry": 0.0, "isotope": "73Ge", "quadrupole_coupling_size_MHz": 14.0, "highest_NQR_line_MHz": 2.34}, "Ge2": {"Vzz_1e21_V_per_m2": -4.56, "asymmetry": 0.0, "isotope": "73Ge", "quadrupole_coupling_size_MHz": 21.6, "highest_NQR_line_MHz": 3.6}, "Ge3": {"Vzz_1e21_V_per_m2": -6.16, "asymmetry": 0.24, "isotope": "73Ge", "quadrupole_coupling_size_MHz": 29.2, "highest_NQR_line_MHz": 4.84}, "O1": {"Vzz_1e21_V_per_m2": 9.57, "asymmetry": 0.59, "isotope": "17O", "quadrupole_coupling_size_MHz": 5.93, "highest_NQR_line_MHz": 1.68}, "O2": {"Vzz_1e21_V_per_m2": 10.1, "asymmetry": 0.3, "isotope": "17O", "quadrupole_coupling_size_MHz": 6.22, "highest_NQR_line_MHz": 1.83}, "O3": {"Vzz_1e21_V_per_m2": 10.1, "asymmetry": 0.46, "isotope": "17O", "quadrupole_coupling_size_MHz": 6.27, "highest_NQR_line_MHz": 1.81}, "O4": {"Vzz_1e21_V_per_m2": 9.89, "asymmetry": 0.44, "isotope": "17O", "quadrupole_coupling_size_MHz": 6.12, "highest_NQR_line_MHz": 1.77}, "O5": {"Vzz_1e21_V_per_m2": 10.1, "asymmetry": 0.56, "isotope": "17O", "quadrupole_coupling_size_MHz": 6.23, "highest_NQR_line_MHz": 1.77}, "O6": {"Vzz_1e21_V_per_m2": 9.63, "asymmetry": 0.29, "isotope": "17O", "quadrupole_coupling_size_MHz": 5.96, "highest_NQR_line_MHz": 1.76}}}, "structure": {"origin_choice": 2, "cell": {"a": 12.323, "c": 12.368}, "sites": [["Ca", "8e", 0, 0.25, 0.3722], ["Ca", "16f", 0.1251, 0.0027, 0.7503], ["Mn", "8c", 0, 0, 0], ["Mn", "8d", 0, 0, 0.5], ["Ge", "4a", 0, 0.25, 0.125], ["Ge", "4b", 0, 0.25, 0.625], ["Ge", "16f", 0.1251, 0.4962, 0.7583], ["O", "16f", 0.0321, 0.4459, 0.8564], ["O", "16f", 0.0357, 0.0501, 0.3377], ["O", "16f", 0.0482, 0.1492, 0.0358], ["O", "16f", 0.0521, 0.3467, 0.5326], ["O", "16f", 0.1438, 0.0373, 0.5455], ["O", "16f", 0.1623, 0.4696, 0.0599]], "relaxed_in": "r²SCAN+U (U = 1.7 eV on Mn)", "starting_structure": "a measured one from the Crystallography Open Database"}, "ground_state": {"method": "r²SCAN+U", "program": "dft", "energy_above_hull_meV_per_atom": 0, "magnetic_order": "antiferromagnetic"}, "notes_on_the_results": {"notes": ["By Löwdin's projections, Mn1's d orbitals hold 4.97 electrons, and dxy + dx²−y² − (dxz + dyz)/2 − dz² is −0.44, with z along the axis of Vzz; Mn2's d orbitals hold 4.98 electrons, and dxy + dx²−y² − (dxz + dyz)/2 − dz² is +0.40, with z along the axis of Vzz. These counts move charge from anions to cations, so they compare only between sites with like neighbours, and to about 0.03 electron. A positive imbalance makes Vzz more positive, but uneven p orbitals, which aren't counted, often outweigh it.", "Where the asymmetry is near 1, Vzz's sign and axis say little.", "The remaining notes are on the crystal's structure and ground state.", "The electrons with a U may settle in several states, and this is the lowest that a search found in this cell."]}, "run_times": {"this_property": ["r²SCAN+U single point with electric field gradients (80 atoms, 45 k-points, spin-polarised): 3.5 min on 16 vCPUs (AMD EPYC).", "r²SCAN+U single point (80 atoms, 45 k-points, spin-polarised): 4.7 min on 16 vCPUs (AMD EPYC).", "Together these used 2.2 vCPU-hours."]}}